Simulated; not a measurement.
{"formula": "SnGe3", "space_group": "P-4m2", "property": "surface energy and work function", "of": {"face": "(0 0 1)", "terminations": ["Sn, with Ge at 1.59 Å beneath it as cut", "Ge, with Ge at 1.38 Å and Ge at 2.76 Å beneath it as cut"]}, "method": {"name": "r²SCAN on a slab", "program": "dft", "known_error": "In our r²SCAN tests, work functions were 0.2 eV too low on average and up to 0.7 (37 faces of 16 crystals), and five elements' mean surface energies within 21% of measurement; compounds' are untested."}, "notes": ["The surface stress is rough: in our test on one face of a metal, it went from 0.8 to 1.9 N/m with the mesh and the thickness.", "The cut breaks 11.5 Sn–Ge (2.62 Å) bonds per nm², for the two new faces together.", "The slab's two sides differ, so its energy and stress are their means, and any pair of numbers is in the order of the terminations.", "The slab is bare and stoichiometric. A learned potential (PET-OMat) chose its cut and starting positions, from which r²SCAN relaxed it, with its middle held. A reconstruction may have been missed, and no other thickness was tried.", "The values leave out spin–orbit coupling.", "The remaining notes are on the crystal's structure and ground state.", "r²SCAN puts grey tin, the reference for Sn, about 0.1 eV per atom too far below white tin, the metal (against the real difference in Mehl et al., arXiv:2010.07168). So a metal's formation energy can be about 0.1 eV too high for each Sn atom, as our fit to measured intermetallics also finds, with a wide scatter. That changes its energy above the hull only where elemental Sn is a competing phase."], "caution": "Some of these results are doubtful; see the notes after them.", "structure": {"cell": {"a": 4.17, "c": 5.929}, "sites": [["Sn", "1a", 0, 0, 0], ["Ge", "1c", 0.5, 0.5, 0.5], ["Ge", "2g", 0, 0.5, 0.2675]], "relaxed_in": "r²SCAN", "starting_structure": "an ordered model of a disordered alloy, made by putting other elements into a structure from the Materials Project or the Crystallography Open Database and relaxing it with the learned potential PET-OMat", "slab": {"atoms": 24, "thickness_A": 17.8, "surface_cell": {"a": 4.17, "b": 8.34, "gamma": 90.0}}}, "values": {"mean_surface_energy_J_per_m2": 0.92, "work_function_eV": [4.34, 4.62], "mean_tensile_surface_stress_averaged_over_directions_N_per_m": 0.7, "outer_atoms_move_out_from_slab_middle_A": [{"Sn": {"least": -0.51, "greatest": 0.28}}, {"Ge": {"least": -0.61, "greatest": 0.18}}]}, "ground_state": {"method": "r²SCAN", "program": "dft", "energy_above_hull_meV_per_atom": 48, "magnetic_order": "none"}, "notes_on_the_results": {"notes": ["Relaxing forms new Ge–Ge bonds of 2.50 Å, and doubles the face's cell.", "It moves Ge atoms by up to 1.4 Å, so the values are of a face that has rearranged, and may no longer end as it was cut.", "The remaining notes are on the crystal's structure and ground state.", "The ground state's bands, in r²SCAN, touch or overlap only slightly, and that functional can close a real gap."]}, "run_times": {"this_property": ["The learned potential PET-OMat, first guess at the structure, which DFT may not use (4 atoms): 11 s on 4 vCPUs (Intel Xeon).", "The learned potential PET-OMat, screening and relaxations of candidate slabs, 4 runs (at most 112 atoms): from 31 s (1 face) to 2.5 min (12 faces) on 16 vCPUs (Intel Xeon), summing to 4.3 min.", "r²SCAN relaxation in a fixed cell, 4 runs (cell with vacuum): from 34 s (16 atoms, 63 k-points, 7 steps) to 2.3 min (32 atoms, 36 k-points, 11 steps) on 16 vCPUs (AMD EPYC), summing to 4.5 min.", "r²SCAN single point, 5 runs: from 11 s (8 atoms, 1,001 k-points) to 58 s (24 atoms, 91 k-points, cell with vacuum) on 16 vCPUs (AMD EPYC), summing to 3.2 min.", "r²SCAN single point, 3 runs: from 31 s (4 atoms, 2,080 k-points) to 46 s (8 atoms, 1,040 k-points) on 4 vCPUs (AMD EPYC), summing to 1.9 min.", "Together these used 3.4 vCPU-hours.", "These runs were for 4 cuts of its faces together."]}}